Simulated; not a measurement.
{"formula": "C15H14Br2O4", "space_group": "P-1", "property": "Bader charges", "method": {"name": "r²SCAN+rVV10, with Bader's analysis of the density", "program": "our DFT code", "known_error": "In our tests on over 100 crystals, our DFT code's and VASP's mean charges of an element differed by 0.01 e in the median, and by about 0.3 e at most, in perchlorates, where our DFT code's match a calculation with all the electrons."}, "notes": ["Sites are numbered by element in the order of the structure's list, and are given only where an element's atoms differ by 0.05 e or more.", "A Bader charge is not an oxidation state: in a salt it's usually smaller, and in an alloy it also counts how the atoms share the space.", "Our own script averages the atoms' charges, and gives any maximum of the density on a bond between two like atoms of a non-metal or metalloid to those atoms.", "The remaining notes are on the crystal's structure and ground state.", "In a crystal of molecules, the gap in r²SCAN+rVV10 was typically 35 to 45% narrower than by G₀W₀ in our tests."], "structure": {"cell": {"a": 6.926, "b": 8.424, "c": 13.099, "alpha": 104.62, "beta": 92.72, "gamma": 104.07}, "sites": [["C", "2i", 0.0725, 0.283, 0.0856], ["C", "2i", 0.2027, 0.8142, 0.1829], ["C", "2i", 0.2368, 0.6448, 0.6097], ["C", "2i", 0.2428, 0.3653, 0.4893], ["C", "2i", 0.2475, 0.5383, 0.5084], ["C", "2i", 0.2519, 0.8118, 0.6221], ["C", "2i", 0.2618, 0.2717, 0.3898], ["C", "2i", 0.2706, 0.6114, 0.4235], ["C", "2i", 0.2735, 0.8883, 0.5348], ["C", "2i", 0.2882, 0.3492, 0.3064], ["C", "2i", 0.2926, 0.5203, 0.3218], ["C", "2i", 0.2954, 0.3095, 0.1186], ["C", "2i", 0.3333, 0.6099, 0.2369], ["C", "2i", 0.3818, 0.1954, 0.0347], ["C", "2i", 0.4012, 0.4988, 0.1413], ["H", "2i", -0.0002, 0.1468, 0.0623], ["H", "2i", -0.0002, 0.3447, 0.15], ["H", "2i", 0.0605, 0.8409, 0.1655], ["H", "2i", 0.0531, 0.3346, 0.0184], ["H", "2i", 0.2202, 0.5911, 0.6768], ["H", "2i", 0.2253, 0.3056, 0.5537], ["H", "2i", 0.2886, 0.8147, 0.1146], ["H", "2i", 0.2889, 0.9132, 0.2519], ["H", "2i", 0.2586, 0.1389, 0.3754], ["H", "2i", 0.2957, 0.0636, 0.0218], ["H", "2i", 0.3709, 0.2298, 0.96], ["H", "2i", 0.376, 0.5407, 0.0707], ["H", "2i", 0.4521, 0.7277, 0.2696], ["H", "2i", 0.4623, 0.7943, 0.9406], ["O", "2i", 0.1571, 0.653, 0.2045], ["O", "2i", 0.2766, 0.7777, 0.4371], ["O", "2i", 0.287, 0.035, 0.5377], ["O", "2i", 0.3165, 0.2509, 0.2125], ["Br", "2i", 0.2435, 0.9587, 0.7556], ["Br", "2i", 0.3033, 0.4568, 0.8339]], "relaxed_in": "r²SCAN+rVV10", "starting_structure": "a measured one from the Crystallography Open Database"}, "values": {"mean_charges_e": {"C": 0.27, "H": 0.05, "O": -1.15, "Br": -0.1}, "charges_of_unlike_sites_e": {"C1": -0.03, "C2": 0.48, "C3": 0.03, "C4": -0.02, "C5": 0.04, "C6": -0.09, "C7": 0.01, "C8": 0.5, "C9": 1.58, "C10": 0.53, "C11": 0.03, "C12": 0.5, "C13": 0.54, "C14": -0.02, "C15": -0.03, "H1": 0.01, "H2": 0.05, "H3": 0.04, "H4": 0.03, "H5": 0.11, "H6": 0.11, "H7": 0.0, "H8": 0.04, "H9": 0.1, "H10": 0.02, "H11": 0.02, "H12": 0.08, "H13": 0.08, "H14": 0.04, "O1": -1.1, "O2": -1.15, "O3": -1.21, "O4": -1.14, "Br1": -0.06, "Br2": -0.15}, "mean_basin_volumes_Å3": {"C": 8.6, "H": 6.6, "O": 15.0, "Br": 34.5}}, "ground_state": {"method": "r²SCAN+rVV10", "program": "our DFT code", "energy_above_hull_meV_per_atom": 236, "magnetic_order": "none"}, "notes_on_the_results": {"notes": ["The remaining notes are on the crystal's structure and ground state.", "Its volume ends 6% smaller than in the measured structure from which it began. The calculation leaves out thermal and zero-point expansion."]}, "run_times": {"this_property": ["Our DFT code, r²SCAN+rVV10 single point with Bader charges (70 atoms, 64 k-points): 49 s on 16 vCPUs (AMD EPYC)."]}}